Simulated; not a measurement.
{"formula": "Pd2Cu2Au7", "space_group": "Immm", "property": "Mössbauer parameters", "of": {"nucleus": "197Au"}, "method": {"name": "r²SCAN", "program": "dft", "known_error": "Those of linear gold(I) were 11 to 38% too small, and those of square-planar gold(III) up to 1.9 mm/s off, most of all where the measured one is near zero."}, "notes": ["Spin–orbit coupling is left out, which can move the gradients at and beside Au. In our tests it moved some heavy elements' by next to nothing, and Bi's in Bi₂Se₃ by over half."], "caution": "Some of these results are doubtful; see the notes after them.", "structure": {"cell": {"a": 4.607, "b": 8.739, "c": 9.086}, "sites": [["Pd", "4i", 0, 0, 0.2379], ["Cu", "4g", 0, 0.1565, 0], ["Au", "2b", 0, 0.5, 0.5], ["Au", "4h", 0, 0.1652, 0.5], ["Au", "8l", 0, 0.3361, 0.2224]], "relaxed_in": "r²SCAN", "starting_structure": "a calculated one from the Alexandria database"}, "values": {"sites": {"Au1": {"isomer_shift_mm_per_s": null, "quadrupole_splitting_mm_per_s": 0.44, "Vzz_1e21_V_per_m2": 4.09, "asymmetry": 0.19, "Vzz_axis": "along b (towards a neighbouring Au)"}, "Au2": {"isomer_shift_mm_per_s": null, "quadrupole_splitting_mm_per_s": 0.91, "Vzz_1e21_V_per_m2": 8.18, "asymmetry": 0.57, "Vzz_axis": "along a"}, "Au3": {"isomer_shift_mm_per_s": null, "quadrupole_splitting_mm_per_s": 1.14, "Vzz_1e21_V_per_m2": 10.7, "asymmetry": 0.14, "Vzz_axis": "at 49° to its shortest bond (to Cu)"}}}, "ground_state": {"method": "r²SCAN", "program": "dft", "energy_above_hull_meV_per_atom": 79, "magnetic_order": "none"}, "notes_on_the_results": {"notes": ["The parameters are for atoms at rest. Velocities are for the γ ray of 77.3 keV. The splitting has the sign of eQVzz, for the ground level's tabulated quadrupole moment Q of +547 mb (Stone, IAEA, INDC(NDS)-0833, 2021). A site's number counts its element's sites in the structure's order.", "At Au1 the isomer shift comes out as +0.16 mm/s.", "At Au1, a coarser mesh of k-points changes the quadrupole splitting by 0.07 mm/s.", "At Au2 the isomer shift comes out as +0.02 mm/s.", "At Au2, a coarser mesh of k-points changes the quadrupole splitting by 0.07 mm/s.", "At Au3 the isomer shift comes out as +0.45 mm/s.", "At Au3, a coarser mesh of k-points changes the quadrupole splitting by 0.06 mm/s.", "By Löwdin's projections in the DFT code, Au1's d orbitals hold 9.78 electrons, and dxy + dx²−y² − (dxz + dyz)/2 − dz² is 0.00, with z along the axis of Vzz; Au2's d orbitals hold 9.78 electrons, and dxy + dx²−y² − (dxz + dyz)/2 − dz² is −0.02, with z along the axis of Vzz; Au3's d orbitals hold 9.76 electrons, and dxy + dx²−y² − (dxz + dyz)/2 − dz² is −0.03, with z along the axis of Vzz. These counts move charge from anions to cations, so they compare only between sites with like neighbours, and to about 0.03 electron. A positive imbalance makes Vzz more positive, but uneven p orbitals, which aren't counted, often outweigh it.", "The isomer shift is against a source in Pt, from the density at the nucleus by a straight line that is fitted to the measured shifts of 12 sites. It misses those by nearly a fifth of their range, so the shift isn't given as a value."]}, "run_times": {"this_property": ["r²SCAN single point with electric field gradients (11 atoms, 1,152 k-points): 2.5 min on 4 vCPUs (Intel Xeon).", "r²SCAN single point with electric field gradients on a coarser k-mesh as a check (11 atoms, 540 k-points): 76 s on 4 vCPUs (Intel Xeon).", "r²SCAN single point (11 atoms, 540 k-points): 2.0 min on 4 vCPUs (Intel Xeon).", "Together these used 23 vCPU-minutes."]}}